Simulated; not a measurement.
{"formula": "NbVF6", "space_group": "P-1", "property": "surface energy and band edges", "of": {"face": "(1 1 0)", "termination": "F, with F at 1.40 Å and F at 1.59 Å beneath it as cut"}, "method": {"name": "r²SCAN+U (U = 1 eV on V) on a slab, with HSE06 for the band edges that are marked so", "program": "dft", "known_error": "Magnets with a gap are untested, and on ten faces of other crystals ionisation energies were on average 0.8 eV too low in r²SCAN and 0.4 eV off in HSE06, and up to 1.7 and 1.1 too low. No slab in those tests had a U."}, "notes": ["The slab was started in the crystal's magnetic order, and no other was tried at the face.", "The band edges are the crystal's own, and leave out the face's states in the gap.", "The moments are sizes, for each element's outermost atoms, however deep those lie. Each is within a sphere whose radius is about 0.4 of its atom's shortest bond, so a change in that bond at the face changes the value by that alone.", "The cut parts a slightly buckled plane of atoms, and a face that ends in the whole plane can have very different values.", "The cut breaks 6.7 V–F (2.06 Å) bonds per nm², for the two new faces together.", "With a U, the d or f electrons at a face may have several states, and no other was sought.", "The slab is bare and stoichiometric. A learned potential (PET-OMat) chose its cut and starting positions, from which r²SCAN+U relaxed it, with its middle held. A reconstruction may have been missed.", "The remaining notes are on the crystal's structure and ground state.", "r²SCAN+U can choose the wrong magnetic order, or give one to a crystal that really has none."], "caution": "The crystal's structure or ground state is in some doubt; see the notes after the results.", "values": {"surface_energy_J_per_m2": 0.43, "ionisation_energy_eV": 4.7, "electron_affinity_eV": 4.16, "ionisation_energy_hse06_eV": 5.54, "electron_affinity_hse06_eV": 3.79, "gap_at_face_eV": 0.43, "filled_surface_states_above_valence_top_eV": 0.12, "tensile_surface_stress_averaged_over_directions_N_per_m": 0.0, "outer_atoms_move_out_from_slab_middle_A": {"F": -0.04}, "moment_within_spheres_of_topmost_atoms_μB": {"V": 2.22, "Nb": 0.46}, "their_moment_within_spheres_in_the_crystal_μB": {"V": 2.2, "Nb": 0.56}}, "structure": {"cell": {"a": 5.246, "b": 5.26, "c": 5.531, "alpha": 64.7, "beta": 63.33, "gamma": 61.99}, "sites": [["Nb", "1a", 0, 0, 0], ["V", "1h", 0.5, 0.5, 0.5], ["F", "2i", 0.1475, 0.3409, 0.768], ["F", "2i", 0.2276, 0.8491, 0.2682], ["F", "2i", 0.3723, 0.7545, 0.7575]], "relaxed_in": "r²SCAN+U (U = 1 eV on V)", "starting_structure": "a calculated one from the Materials Project", "slab": {"atoms": 40, "thickness_A": 19.4, "surface_cell": {"a": 5.53, "b": 5.41, "gamma": 91.1}}}, "ground_state": {"method": "r²SCAN+U", "program": "dft", "energy_above_hull_meV_per_atom": 5, "magnetic_order": "ferromagnetic"}, "notes_on_the_results": {"notes": ["The remaining notes are on the crystal's structure and ground state.", "The crystal's relaxation began in space group R-3 with 8 atoms in the primitive cell, and didn't keep that symmetry.", "The crystal has moments on Nb, which has no U, and in our tests on such compounds the gap in r²SCAN+U was typically a third of HSE06's."]}, "run_times": {"this_property": ["The learned potential PET-OMat, first guess at the structure, which DFT may not use (8 atoms): 11 s on 4 vCPUs (AMD EPYC).", "The learned potential PET-OMat, screening and relaxations of candidate slabs, 3 runs (at most 96 atoms): from 60 s (1 face) to 6.8 min (12 faces) on 16 vCPUs (AMD EPYC), summing to 9.0 min.", "r²SCAN+U relaxation in a fixed cell, 6 runs (20 k-points, spin-polarised, cell with vacuum): from 41 s (24 atoms, 7 steps) to 71 s (40 atoms, 7 steps) on 16 vCPUs (AMD EPYC), summing to 5.5 min.", "r²SCAN+U single point, 12 runs (spin-polarised): from 13 s (24 atoms, 9 k-points, cell with vacuum) to 95 s (40 atoms, 36 k-points, cell with vacuum) on 16 vCPUs, summing to 7.5 min.", "r²SCAN+U single point with band energies, 4 runs (spin-polarised): from 10 s (8 atoms, 180 k-points, bands at 1 k-point) to 1.9 min (40 atoms, 36 k-points, bands at 38 k-points, cell with vacuum) on 16 vCPUs (AMD EPYC), summing to 5.1 min.", "r²SCAN+U single point with band energies (8 atoms, 4×4×4 k-mesh, bands at 1 k-point, spin-polarised): 15 s on 4 vCPUs (AMD EPYC).", "HSE06 single point with band energies (8 atoms, 4×4×4 k-mesh, bands at 5 k-points, spin-polarised): 36 s on 16 vCPUs (AMD EPYC).", "HSE06 single point, 3 runs (24 atoms, spin-polarised, cell with vacuum): from 13 min to 17 min (both of those: 12 k-points) on 16 vCPUs (AMD EPYC), summing to 47 min.", "Together these used 20 vCPU-hours.", "These runs were for 3 cuts of its faces together."]}}